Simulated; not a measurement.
{"formula": "InRuSbO6", "space_group": "P4_2nm", "property": "band gap and magnetic moments under pressure", "method": {"name": "r²SCAN, from cells of slightly less and more volume with the shape and atoms relaxed, at 0 K", "program": "dft", "known_error": "In our tests of r²SCAN on nine mostly stiff crystals without moments, the gap's dE/d ln V was on average 1.0 eV from the measured one and its dE/dP 7 meV per GPa, though a soft crystal's error per GPa can be many times that, and those tests say nothing of a magnet's slopes."}, "notes": ["The slopes leave out spin–orbit coupling, which can change them.", "The remaining notes are on the crystal's structure and ground state.", "The magnetic orders were compared without spin–orbit coupling, which is strong on Ru, and can change which is lowest.", "r²SCAN can choose the wrong magnetic order, or give one to a crystal that really has none."], "caution": "Some of these results are doubtful; see the notes after them.", "values": {"gap_slope_with_pressure_meV_per_GPa": -0.3, "gap_slope_with_log_volume_eV": 0.07, "least_direct_gap_slope_with_log_volume_eV": -0.1, "log_moment_slope_with_log_volume": 0.19, "hydrostatic_bulk_modulus_GPa": 212}, "structure": {"cell": {"a": 4.69, "c": 9.576}, "sites": [["In", "2a", 0, 0, 0], ["Ru", "2a", 0, 0, 0.3346], ["Sb", "2a", 0, 0, 0.6672], ["O", "4c", 0.1827, 0.1827, 0.499], ["O", "4c", 0.1999, 0.1999, 0.1738], ["O", "4c", 0.2029, 0.2029, 0.8236]], "relaxed_in": "r²SCAN", "starting_structure": "a calculated one from the Alexandria database"}, "ground_state": {"method": "r²SCAN", "program": "dft", "energy_above_hull_meV_per_atom": 45, "band_gap_eV": 0.85, "band_gap_with_spin_orbit_eV": 0.85, "magnetic_order": "antiferromagnetic"}, "notes_on_the_results": {"notes": ["With 2% less and more volume (steps of 0.02 in ln V), and the shape and atoms relaxed, in the same magnetic order, the pressure changes by +4.46 and −4.04 GPa, which is a bulk modulus of 212 GPa. Each 1% of volume changes a by 0.40% and c by 0.19%.", "The r²SCAN gap changes by −1 meV when squeezed and by +1 meV when stretched, so dE/d ln V is 0.07 eV and dE/dP is −0.3 meV per GPa.", "The least direct gap changes by +2 meV when squeezed and by −2 meV when stretched, so its dE/d ln V is −0.10 eV and its dE/dP is 0.5 meV per GPa.", "The integral of the spin density's size, which is 0.23 μB per atom, changes by −0.36% when squeezed and by +0.39% when stretched, so d ln m/d ln V is 0.19.", "A slope of under 1 eV in the volume is within the method's error, so even its sign is unsure.", "The remaining notes are on the crystal's structure and ground state.", "Without a U, the gap in r²SCAN of a compound with moments on an open d shell can be several times too narrow."]}, "run_times": {"this_property": ["r²SCAN relaxation in a fixed cell, 5 runs (36 atoms, 100 k-points, spin-polarised): from 41 s (2 steps) to 64 s (5 steps) on 16 vCPUs (AMD EPYC), summing to 4.5 min.", "r²SCAN single point with band energies, 3 runs (36 atoms, 100 k-points, bands at 34 k-points, spin-polarised): 44 to 55 s each on 16 vCPUs (AMD EPYC), summing to 2.4 min.", "Together these used 1.8 vCPU-hours."]}}